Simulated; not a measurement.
{"formula": "Cu2HgGeS4", "space_group": "I-42m", "property": "quasiparticle band gap", "method": {"name": "G₀W₀ from r²SCAN with the DFT code's correction for the incomplete basis, without phonons or spin–orbit coupling, but for the values that name the coupling", "program": "The DFT code, with the basis correction from", "known_error": "In our tests on 40 compounds of Cu, G₀W₀ from r²SCAN with the basis correction and the self-energy's diagonal alone missed 26 measured band gaps by 0.3 eV on average (by 14% in the median) and by 0.8 at worst, and was too wide in 6 and too narrow in 20. It lay from 0.19 eV below to 0.78 eV above the 14 measured optical gaps, which excitons can lower, and differed from them by 7% in the median. Spin–orbit coupling was included in those tests."}, "notes": ["For the gap with spin–orbit coupling, each band edge is moved as the coupling moves it in r²SCAN.", "The remaining notes are on the crystal's structure and ground state.", "The ground state's two gaps alone don't show whether spin–orbit coupling has inverted the bands."], "values": {"band_gap_eV": 0.87, "gap_type": "direct", "valence_top_at": "Γ", "conduction_bottom_at": "Γ", "least_direct_gap_eV": 0.87, "numerical_error_eV": 0.26, "quasiparticle_weight_at_valence_top": 0.65, "quasiparticle_weight_at_conduction_bottom": 0.71, "gap_between_the_same_states_in_r²SCAN_eV": 0.31, "gap_between_the_same_states_with_bare_exchange_eV": 8.2, "band_gap_with_spin_orbit_eV": 0.84, "least_direct_gap_with_spin_orbit_eV": 0.84}, "measured": ["Measured on Cu2HgGeS4 (high-temperature orthorhombic, Pmn21): band gap 1.6 eV."], "structure": {"cell": {"a": 5.507, "c": 10.494}, "sites": [["Cu", "4d", 0, 0.5, 0.25], ["Hg", "2a", 0, 0, 0], ["Ge", "2b", 0, 0, 0.5], ["S", "8i", 0.2251, 0.2251, 0.365]], "relaxed_in": "r²SCAN", "starting_structure": "a measured one from the Crystallography Open Database"}, "ground_state": {"method": "r²SCAN", "program": "dft", "energy_above_hull_meV_per_atom": 0, "band_gap_eV": 0.31, "band_gap_with_spin_orbit_eV": 0.28, "magnetic_order": "none"}, "notes_on_the_results": {"notes": ["On 75 k-points, with the screening and the empty bands cut off at 100 eV, G₀W₀'s gap is an unconverged 0.50 eV between the final edge states. Extrapolating the mesh, from 32 and 75 points, changes that by +0.06 eV. The DFT code's own correction for the incomplete basis, taken from two further runs on that finer mesh, one without it and one with it and with the program's own choice of bands and screening cutoff, changes it by +0.30 eV. The numerical error is about ±0.26 eV, mostly from the basis. The basis's share of that error isn't measured for this crystal, but is taken as 40% of the correction, and at least 0.25 eV.", "The compact d levels of Cu converge very slowly with the basis in GW, so where they form a band edge, the gap rests on the DFT code's correction for that basis, and may be off by a few tenths of an eV.", "With the coupling, r²SCAN's least direct gap is 0.28 eV. Its bands are taken not to be inverted, since the states on the gap's two sides don't exchange their weights on the elements.", "As is usual, this G₀W₀ takes only the self-energy's diagonal, and linearises the quasiparticle equation. The weights Z are from the runs without the basis correction.", "The DFT code gives the quasiparticle levels and their correction for the basis, and our own scripts extrapolate them in k-points and interpolate them onto a denser mesh of k-points."]}, "run_times": {"this_property": ["G₀W₀@r²SCAN quasiparticle energies with their ground state (8 atoms, 32 k-points, 409 bands, 100 eV screening cutoff): 96 s on 4 vCPUs (AMD EPYC).", "G₀W₀@r²SCAN quasiparticle energies with their ground state (8 atoms, 75 k-points, 409 bands, 100 eV screening cutoff): 4.1 min on 16 vCPUs (AMD EPYC).", "r²SCAN single point with band energies, 3 runs (8 atoms): from 6 s (147 k-points, bands at 1 k-point) to 8 s (147 k-points, bands at 11 k-points) on 4 vCPUs (AMD EPYC), summing to 20 s.", "G₀W₀@r²SCAN quasiparticle energies without the basis correction, with their ground state (8 atoms, 75 k-points, 409 bands, 100 eV screening cutoff): 41 s on 4 vCPUs (Intel Xeon).", "G₀W₀@r²SCAN quasiparticle energies with the basis correction, with their ground state (8 atoms, 75 k-points, 263 bands, 100 eV screening cutoff): 42 s on 4 vCPUs (Intel Xeon).", "r²SCAN+SOC single point with band energies (8 atoms, 5×5×5 k-mesh, with a search for the band edges): 35 s on 16 vCPUs (AMD EPYC).", "r²SCAN+SOC single point with band energies (8 atoms, 5×5×5 k-mesh, bands at 8 k-points): 40 s on 4 vCPUs (AMD EPYC).", "Together these used 91 vCPU-minutes."]}}